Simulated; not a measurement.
{"formula": "In4Sn3O12", "space_group": "P1", "property": "point defect", "of": {"defect": "interstitial Sn"}, "method": {"name": "DD-RSH-CAM supercell at one k-point, with the atoms held where r²SCAN left them after a search in PBEsol, and corrected for its size", "program": "VASP 6.6.1, with our DFT code for the band gap and the permittivities, and pydefect 0.10.1 for the correction", "known_error": "This sort of defect wasn't checked systematically, but donors' levels deeper than 0.1 eV were 0.4 eV from measured ones on average, and anion vacancies' 0.2 eV."}, "notes": ["Charges from +4 to 0 were calculated, in a supercell of 76 atoms whose images lie 9.5 Å apart. There, at one mean-value k-point, away from Γ, VASP relaxed 18 defect structures with PBEsol, and then, with r²SCAN, the best at each charge that the defect held. A relaxation stops, often at its first step in the second functional, once it is predicted to gain under 4 meV more in the first or 8 meV in the second, and that gain is counted. One that runs out of steps may have up to 50 meV left. The size correction (after Kumagai and Oba) uses a static permittivity of 15.9 to 19.7 by axis.", "VASP then ran DD-RSH-CAM on three of the defect's structures and on the perfect cell, with the atoms held. Those are the states that were stable in r²SCAN or might become so, and the hybrid hasn't tested any other charge. The valence-band top is the perfect cell's highest level, moved by r²SCAN's step from its k-point to the true top, and the gap of 3.8 eV is DD-RSH-CAM's by our DFT code. These values leave out spin–orbit coupling, which hardly changes the ground state's gap. DD-RSH-CAM's share of exact exchange falls from 100% at short range to 23% at long range, which is the inverse of the crystal's electronic permittivity, and is half way between at 0.3 Å.", "Only its likeliest places were calculated, so a lower one may have been missed. Only the nearest neighbours are listed, so longer bonds may be left out.", "The remaining notes are on the crystal's structure and ground state.", "The gap of an oxide of Zn, Cd, In or tetravalent Sn in r²SCAN is often half the real one."], "caution": "Some of these results are doubtful; see the notes after them.", "structure": {"cell": {"a": 6.184, "b": 6.242, "c": 6.273, "alpha": 99.47, "beta": 99.46, "gamma": 99.46}, "sites": [["In", "1a", 0, 0, 0], ["In", "1a", 0.0924, 0.5525, 0.2547], ["In", "1a", 0.5343, 0.2897, 0.18], ["In", "1a", 0.7058, 0.8153, 0.4666], ["Sn", "1a", 0.2558, 0.0831, 0.5444], ["Sn", "1a", 0.3968, 0.6902, 0.8627], ["Sn", "1a", 0.7922, 0.3746, 0.7243], ["O", "1a", 0.0781, 0.5859, 0.9063], ["O", "1a", 0.2159, 0.2647, 0.294], ["O", "1a", 0.3022, 0.7595, 0.5544], ["O", "1a", 0.3403, 0.0032, 0.9568], ["O", "1a", 0.4521, 0.373, 0.7511], ["O", "1a", 0.478, 0.6252, 0.1739], ["O", "1a", 0.574, 0.105, 0.4609], ["O", "1a", 0.7147, 0.7684, 0.8058], ["O", "1a", 0.8106, 0.2736, 0.0248], ["O", "1a", 0.8144, 0.4975, 0.4479], ["O", "1a", 0.9856, 0.1179, 0.6822], ["O", "1a", 0.9841, 0.8667, 0.2874]], "relaxed_in": "r²SCAN", "starting_structure": "a calculated one from the Materials Project"}, "values": {"host_band_gap_eV": 3.76, "stable_charges": [4, 3, 2, 1, 0], "further_charges_may_be_stable": true, "transition_levels": [{"charges": "+4/+3", "above_valence_band_eV": 3.62, "below_conduction_band_eV": 0.14, "kind": "shallow donor"}, {"charges": "+3/+2", "above_valence_band_eV": 3.68, "below_conduction_band_eV": 0.08, "kind": "shallow donor"}, {"charges": "+2/+1", "above_valence_band_eV": 3.72, "below_conduction_band_eV": 0.04, "kind": "shallow donor"}, {"charges": "+1/0", "above_valence_band_eV": 3.76, "below_conduction_band_eV": 0.0, "kind": "shallow donor"}]}, "ground_state": {"method": "r²SCAN", "program": "our DFT code", "energy_above_hull_meV_per_atom": 40, "magnetic_order": "none"}, "notes_on_the_results": {"notes": ["As the Fermi level rises through the gap, the defect's charge goes from +4 to +3, then +2, then +1, then 0. (+4/+3) is shallow: no deeper state of its electron was found, and a hydrogen-like model with a calculated band mass of 0.2 free-electron masses binds it by roughly 0.14 eV. (+3/+2) is shallow: no deeper state of its electron was found, and a hydrogen-like model with a calculated band mass of 0.2 free-electron masses binds it by roughly 0.079 eV. (+2/+1) is shallow: no deeper state of its electron was found, and a hydrogen-like model with a calculated band mass of 0.2 free-electron masses binds it by roughly 0.035 eV. (+1/0) is shallow: no deeper state of its electron was found, and a hydrogen-like model with a calculated band mass of 0.2 free-electron masses binds it by under 0.01 eV. No negative state was found to be stable in the gap.", "Counting from the valence-band top, the study from r²SCAN's energies, in HSE06's gap of 2.7 eV, has (+4/+3) shallow, about 0.14 eV from the conduction-band bottom by a hydrogen-like model; (+3/+2) shallow, about 0.079 eV from the conduction-band bottom by a hydrogen-like model; (+2/+1) shallow, about 0.035 eV from the conduction-band bottom by a hydrogen-like model; (+1/0) shallow, under 0.01 eV from the conduction-band bottom by a hydrogen-like model.", "At a charge of +4, it has 6 O at 2.03 to 2.10 Å.", "No run was made at a negative charge, since the search stops where PBEsol shows no level of the defect's own for more electrons, so such a state isn't ruled out.", "A shallow level's depth isn't the hybrid's own, since the model takes its mass and permittivity from the study in r²SCAN. In our tests on nine oxides of Zn, Cd or main-group metals, DD-RSH-CAM's gap was always wider than the measured one, by 0.7 eV on average. So this gap may be too wide, and levels may lie nearer one edge or both than is given.", "Another form of this crystal is 1 meV per atom lower, so this one may be unstable to a distortion that this supercell can't hold."]}, "run_times": {"this_property": ["Our DFT code, r²SCAN DFPT permittivity and Born charges with their ground state (19 atoms, 75 k-points, further k-points of its own for the field's response): 3.7 min on 16 vCPUs (AMD EPYC).", "Our DFT code, RPA@r²SCAN dielectric matrix at one q-point with its ground state (19 atoms, 2 k-points, 964 empty bands, 150 eV screening cutoff): 21 s on 16 vCPUs (AMD EPYC).", "Our DFT code, DD-RSH-CAM single point (19 atoms, 48 k-points): 3.8 min on 16 vCPUs (AMD EPYC).", "Our DFT code, DD-RSH-CAM's screened stand-in single point with band energies (19 atoms, 48 k-points, bands at 1 k-point): 3.6 min on 16 vCPUs (AMD EPYC).", "Our DFT code, r²SCAN single point (19 atoms, 48 k-points): 17 s on 4 vCPUs (AMD EPYC).", "Our DFT code, HSE06 single point with band energies (19 atoms, 48 k-points, bands at 1 k-point): 2.6 min on 16 vCPUs (AMD EPYC).", "Our DFT code, r²SCAN single point with band energies (19 atoms, 100 k-points, bands at 4 k-points): 13 s on 16 vCPUs (AMD EPYC).", "Our DFT code, r²SCAN DFPT Γ-point phonons, permittivity and Born charges with their ground state (19 atoms, 75 k-points, further k-points of its own for the field's response): 5.1 min on 16 vCPUs (AMD EPYC).", "pydefect, finite-size charge corrections, 20 runs: 2 s each on 4 vCPUs, summing to 40 s.", "Its runs, timed or not, include those on the perfect crystal, and the semilocal search for the defect's structures."]}}